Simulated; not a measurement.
{"formula": "GeS", "space_group": "Pnma", "property": "Seebeck coefficient against doping and temperature", "of": {"carriers": "holes"}, "method": {"name": "Boltzmann equation at a constant relaxation time, on HSE06's bands with spin–orbit coupling, as our own script fitted them to its levels and r²SCAN's", "program": "The DFT code and BoltzTraP2 26.3.1", "known_error": "In our only tests with gaps over 1 eV in r²SCAN, on three oxides and TiCoSb, whose gaps reach 2.2 eV, it fell short of all 14 measured coefficients, typically by a third. Our checks add no k-points between the lines that a note describes, so a value can occasionally be off by several times what they show, above all where many bands cross near an edge, as in a supercell."}, "notes": ["Each mass is that of one parabolic band with as many holes and the same conductivity or Seebeck coefficient.", "The values without an axis are for grains of all orientations side by side.", "While one sign of carrier conducts, the coefficient depends on how the relaxation time changes with energy, and not on its length. The second set of values has scattering in proportion to the density of states, which in doped crystals missed measurements by more, nearly always falling short, and sometimes had the wrong sign.", "Doping only moves the Fermi level in the static crystal's bands, which is crude at 10²¹ per cm³. Phonon drag and polarons are left out, and whether the crystal can be so doped or so heated isn't calculated.", "The remaining notes are on the crystal's structure and ground state.", "The gap in r²SCAN+rVV10 is typically 20 to 30% too narrow, by our tests."], "caution": "Some of these results are doubtful; see the notes after them.", "values": {"net_doping_per_cm3": [1e+18, 1e+19, 1e+20, 1e+21], "seebeck_coefficient_microvolt_per_K": {"300 K": [516, 320, 146, 65], "600 K": [640, 443, 257, 119], "900 K": [716, 518, 325, 158]}, "seebeck_coefficient_with_scattering_by_density_of_states_microvolt_per_K": {"300 K": [468, 272, 95, 22], "600 K": [552, 355, 166, 54], "900 K": [617, 420, 228, 91]}, "seebeck_coefficient_by_axis_microvolt_per_K": {"a": {"300 K": [511, 315, 139, 58], "600 K": [624, 427, 241, 107], "900 K": [697, 500, 307, 144]}, "b": {"300 K": [532, 336, 161, 86], "600 K": [676, 479, 293, 146], "900 K": [756, 558, 364, 185]}, "c": {"300 K": [517, 321, 150, 53], "600 K": [639, 442, 255, 106], "900 K": [706, 509, 315, 143]}}, "conductivity_over_relaxation_time_1e18_per_ohm_m_s": {"300 K": [0.029, 0.29, 2.9, 27], "600 K": [0.028, 0.28, 2.8, 26], "900 K": [0.027, 0.27, 2.7, 25]}, "conductivity_over_relaxation_time_by_axis_1e18_per_ohm_m_s": {"a": {"300 K": [0.049, 0.48, 4.7, 37], "600 K": [0.044, 0.44, 4.3, 35], "900 K": [0.039, 0.39, 3.8, 33]}, "b": {"300 K": [0.016, 0.16, 1.8, 25], "600 K": [0.02, 0.2, 2.1, 25], "900 K": [0.023, 0.23, 2.3, 26]}, "c": {"300 K": [0.021, 0.21, 2.1, 20], "600 K": [0.021, 0.21, 2.1, 19], "900 K": [0.019, 0.19, 1.9, 17]}}, "undoped_seebeck_coefficient_microvolt_per_K": {"900 K": -440}, "undoped_seebeck_coefficient_with_scattering_by_density_of_states_microvolt_per_K": {"900 K": -310}, "undoped_seebeck_coefficient_by_axis_microvolt_per_K": {"a": {"900 K": -417}, "b": {"900 K": -278}, "c": {"900 K": -600}}, "undoped_conductivity_over_relaxation_time_1e18_per_ohm_m_s": {"900 K": 0.00043}, "undoped_conductivity_over_relaxation_time_by_axis_1e18_per_ohm_m_s": {"a": {"900 K": 0.0006}, "b": {"900 K": 0.0003}, "c": {"900 K": 0.00039}}, "undoped_carriers_of_each_sign_per_cm3": {"900 K": 4900000000000000.0}, "fermi_level_below_the_valence_band_top_eV": {"300 K": [-0.09, -0.03, 0.06, 0.23], "600 K": [-0.24, -0.12, 0.01, 0.21], "900 K": [-0.42, -0.24, -0.05, 0.18]}, "conductivity_mass_in_electron_masses": {"300 K": [0.99, 0.99, 0.99, 1.0], "600 K": [1.0, 1.0, 1.0, 1.1], "900 K": [1.0, 1.0, 1.0, 1.1]}, "seebeck_mass_in_electron_masses": {"300 K": [1.2, 1.2, 1.3, 2.2], "600 K": [1.6, 1.6, 1.7, 2.2], "900 K": [1.9, 1.9, 1.9, 2.2]}, "highest_power_factor_over_relaxation_time_1e10_W_per_m_K2_s": {"300 K": 12, "600 K": 38, "900 K": 63}, "doping_at_that_power_factor_per_cm3": {"300 K": 7e+20, "600 K": 1e+21, "900 K": 1e+21}, "seebeck_coefficient_at_that_power_factor_microvolt_per_K": {"300 K": 76, "600 K": 119, "900 K": 158}, "with_a_coefficient_of_at_least_100_microvolt_per_K": {"highest_power_factor_over_relaxation_time_1e10_W_per_m_K2_s": {"300 K": 9.1}, "doping_at_that_power_factor_per_cm3": {"300 K": 3e+20}, "seebeck_coefficient_at_that_power_factor_microvolt_per_K": {"300 K": 100}}, "gap_of_these_bands_eV": 1.69}, "structure": {"cell": {"a": 10.573, "b": 3.605, "c": 4.424}, "sites": [["Ge", "4c", 0.1244, 0.25, 0.1302], ["S", "4c", 0.3476, 0.25, 0.9902]], "relaxed_in": "r²SCAN+rVV10", "starting_structure": "a measured one from the Crystallography Open Database"}, "ground_state": {"method": "r²SCAN+rVV10", "program": "dft", "energy_above_hull_meV_per_atom": 20, "magnetic_order": "none"}, "notes_on_the_results": {"notes": ["The bands are r²SCAN's, corrected by a fit to HSE06's own levels at 60 k-points. Near the edges the fit misses a point that is left out of it by about 4 meV, on average.", "The bands have a gap of 1.69 eV, against a gap of 1.31 eV in r²SCAN with spin–orbit coupling.", "Within 0.3 eV of their top, the valence bands have maxima at Γ (one valley) and at a point near k = (0, 0.04, 0.32) (2 valleys, 0.14 eV lower). Here k is in the reciprocal axes of the conventional cell. Valleys with a barrier of under 15 meV between them count as one. Where two bands cross, the interpolation can make the crossing look like a valley.", "The sums count the calculated bands' states within 1.2 eV of the band edges, with BoltzTraP2's limit on the Fermi function's argument (fd._FD_XMAX) set to 60. For the second set, our script finds the mean squared velocity at each energy in bins of 0.005 meV, on up to eight randomly shifted k-meshes.", "BoltzTraP2 interpolated the bands from 1,955 k-points that symmetry leaves distinct, and misses further points near the edges by about 2 meV. The crystal's lattice planes lie up to 10.6 Å apart, so each k-point near a band edge was put on a line of 12 across the zone, at right angles to those planes. As a check, the sums were repeated with lines of half as many, and with a Fourier series that is smoother from one line to the next, each time with other random shifts. That changes the given tables of Seebeck coefficients and conductivities by 4% or less, with a coefficient's size taken as at least 86 μV/K and at most 500.", "The undoped values hang on the gap, and the coefficient above all on the assumption that electrons and holes have the same relaxation time. At 900 K they hold only for a perfect crystal, since a real one's defects can outnumber so few carriers. At 300 and 600 K so few carriers cross the gap that they aren't given.", "The highest power factor is sought among the dopings of 10¹⁷ to 10²¹ per cm³ that give the coefficient the carriers' own sign, and leave the Fermi level within 0.5 eV of the gap. At 600 and 900 K it is still rising at one of those limits. At 300 K its coefficient is under 100 μV/K in size, so the carriers' own conduction of heat would leave a poor thermoelectric."]}, "run_times": {"this_property": ["r²SCAN single point, 2 runs (8 atoms): 4 s (60 k-points) and 7 s (240 k-points) on 4 vCPUs (AMD EPYC).", "r²SCAN single point with band energies, 2 runs (8 atoms, 60 k-points): 4 s (bands at 14 k-points) and 10 s (bands at 100 k-points) on 4 vCPUs (AMD EPYC).", "r²SCAN+SOC single point with band energies, 15 runs (8 atoms, 60 k-points): from 11 s (bands at 54 k-points) to 56 s (bands at 150 k-points) on 16 vCPUs, summing to 5.7 min.", "r²SCAN+SOC single point with band energies, 3 runs (8 atoms, 60 k-points): from 12 s (bands at 9 k-points) to 14 s (bands at 10 k-points) on 4 vCPUs (AMD EPYC), summing to 39 s.", "Gaussian-process model of a hybrid's correction to the bands, 3 runs: 2 to 3 s each on 4 vCPUs (AMD EPYC), summing to 7 s.", "HSE06+SOC single point with band energies, 2 runs (8 atoms, 24 k-points, light settings): 90 s (bands at 28 k-points) and 96 s (bands at 20 k-points) on 16 vCPUs (AMD EPYC).", "BoltzTraP2, band interpolation and Boltzmann transport, 3 runs (8 atoms, 9 bands): from 59 s (1,955 irreducible k-points) to 83 s (1,591 irreducible k-points) on 4 vCPUs (AMD EPYC), summing to 3.7 min.", "BoltzTraP2, band interpolation and search for valleys (8 atoms, 9 bands, 611 irreducible k-points): 22 s on 4 vCPUs (AMD EPYC).", "Together these used 2.7 vCPU-hours."]}}